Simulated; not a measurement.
{"formula": "Sn4SbTe2Se", "space_group": "P2/m", "property": "orbital make-up of the electronic states", "method": {"name": "r²SCAN+rVV10, with Löwdin's projections of the states", "program": "our DFT code", "known_error": "In our tests on 61 crystals, our DFT code and VASP agreed within 0.05 eV on a centre and 1 point on a share nine times in ten, but another choice of orbitals often changes a share by 10 to 60% of itself, and typically moves a centre by 0.1 eV, or by 0.3 for an early metal's d and 0.7 for a metal's p."}, "notes": ["Our DFT code projects the states on free atoms' orbitals, made orthogonal by Löwdin's method, and our own script averages over energy, so counts and shares are approximate.", "A shell's centre is the mean energy of the middle 80% of its filled states, over all its element's atoms, and its marks are the means around their 10% and 90% points. Its count includes its share of the bonds, so a formally empty shell has one too.", "Energies are from the Fermi level, and states are counted down to −17 eV. A shell may have gaps between its marks, so its centre is a mean and needn't be a level. Weight in a distant band can pull a mark far out, and the centre too.", "Densities of states are of both spins, and are converged to about 5%, except beside narrow peaks and in dips. Those at the Fermi level are averaged over about 0.1 eV, so beside a steep edge they take in its tail.", "The rest of the states lies in shells that aren't named, such as most elements' outer s, or in no orbital, as between the atoms.", "These states are calculated without spin–orbit coupling, which would split Sb 5p, Se 4p, Sn 5p and Te 5p."], "structure": {"cell": {"a": 7.539, "b": 4.352, "c": 7.591, "beta": 109.46}, "sites": [["Sn", "2m", 0.2577, 0, 0.7645], ["Sn", "2n", 0.2461, 0.5, 0.2363], ["Sb", "1a", 0, 0, 0], ["Te", "1f", 0, 0.5, 0.5], ["Te", "1g", 0.5, 0, 0.5], ["Se", "1e", 0.5, 0.5, 0]], "relaxed_in": "r²SCAN+rVV10", "starting_structure": "a calculated one from the Alexandria database"}, "values": {"filled_shells": {"Sn 5s": {"electrons_per_atom": 1.8, "centre_eV": -6.34, "lower_mark_eV": -9.6, "upper_mark_eV": -1.1}, "Sn 5p": {"electrons_per_atom": 2.0, "centre_eV": null, "lower_mark_eV": null, "upper_mark_eV": -0.9}, "Sb 5s": {"electrons_per_atom": 1.6, "centre_eV": -9.26, "lower_mark_eV": -10.6, "upper_mark_eV": -4.6}, "Sb 5p": {"electrons_per_atom": 3.5, "centre_eV": -2.91, "lower_mark_eV": -7.4, "upper_mark_eV": -0.5}, "Te 5s": {"electrons_per_atom": 1.8, "centre_eV": -11.47, "lower_mark_eV": -12.3, "upper_mark_eV": -7.1}, "Te 5p": {"electrons_per_atom": 4.3, "centre_eV": -3.01, "lower_mark_eV": -6.5, "upper_mark_eV": -0.9}, "Se 4p": {"electrons_per_atom": 4.5, "centre_eV": -3.27, "lower_mark_eV": -6.5, "upper_mark_eV": -1.2}}, "states_at_the_fermi_level_per_eV_per_atom": 0.42, "mean_states_per_eV_per_atom_in_ranges_from_the_fermi_level": {"−1.5 to 0 eV": 0.46, "−0.3 to 0 eV": 0.5, "0 to 0.3 eV": 0.32, "0 to 1.5 eV": 0.3}, "shares_at_the_fermi_level_percent": {"Sn 5p": 25, "Te 5p": 23, "Sn 5s": 21, "Sb 5p": 19, "Se 4p": 6, "Te 5s": 1, "Sb 5s": 1, "the rest": 3}, "states_at_the_fermi_level_per_eV_per_atom_of_its_element": {"Sn 5s": 0.18, "Sn 5p": 0.21, "Sb 5s": 0.028, "Sb 5p": 0.64, "Te 5s": 0.022, "Te 5p": 0.39, "Se 4p": 0.21}}, "ground_state": {"method": "r²SCAN+rVV10", "program": "our DFT code", "energy_above_hull_meV_per_atom": 40, "magnetic_order": "none"}, "notes_on_the_results": {"notes": ["Part of Sn 5p lies far down, among the s bands, which pull its lower mark down to −10.8 eV, and can pull its centre too, which comes out at −3.79 eV, so neither is given as a value.", "Within 1.5 eV of the Fermi level the density of states, per eV and atom and averaged over about 0.1 eV, is highest (0.68) at +1.30 eV. Within 1.5 eV of the Fermi level it is lowest (0.024) at +0.60 eV."]}, "run_times": {"this_property": ["Our DFT code, r²SCAN+rVV10 single point with density of states (8 atoms, 200 k-points, 1,350-point k-mesh for the density of states): 38 s on 16 vCPUs (AMD EPYC)."]}}